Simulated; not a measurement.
{"formula": "HoCoSi", "space_group": "Pnma", "property": "Bader charges", "method": {"name": "r²SCAN, with Bader's analysis of the density", "program": "our DFT code", "known_error": "In our tests on ten compounds of lanthanides with 4f in the core, our DFT code's charge on the lanthanide was 0.03 to 0.08 e higher than VASP's, and no other element's differed by more."}, "notes": ["A Bader charge is not an oxidation state: in a salt it's usually smaller, and in an alloy it also counts how the atoms share the space.", "Our own script averages the atoms' charges, and gives any maximum of the density on a bond between two like atoms of a non-metal or metalloid to those atoms.", "Electrons between the atoms, as in an electride, count as an atom's unless the density has a maximum there.", "The remaining notes are on the crystal's structure and ground state.", "A real form can lie above another if it is made at high pressure or temperature. DFT can also misrank two forms, as r²SCAN puts rutile above anatase, and hcp Co above bcc.", "Ho is calculated as trivalent, with its 4f electrons held in the core, so their moment and levels are left out. Its PAW file is pslibrary's, regenerated with an added f projector that was set by agreement with VASP.", "r²SCAN puts the magnetic metals Cr, Fe and Co too low in energy beside many of their compounds, so one that has been made can seem unstable, most of all where that element is among its competing phases.", "r²SCAN can give a metal moments that are too large, or that the real one lacks, and can choose the wrong order."], "caution": "The crystal's structure or ground state is in some doubt; see the notes after the results.", "structure": {"cell": {"a": 6.864, "b": 4.19, "c": 6.825}, "sites": [["Ho", "4c", 0.021, 0.25, 0.1912], ["Co", "4c", 0.3491, 0.25, 0.9317], ["Si", "4c", 0.1943, 0.25, 0.6054]], "relaxed_in": "r²SCAN", "starting_structure": "a calculated one from the Materials Project"}, "values": {"mean_charges_e": {"Ho": 1.47, "Co": -0.68, "Si": -0.79}, "mean_basin_volumes_Å3": {"Ho": 15.3, "Co": 15.2, "Si": 18.6}}, "ground_state": {"method": "r²SCAN", "program": "our DFT code", "energy_above_hull_meV_per_atom": 34, "magnetic_order_without_4f_moments": "antiferromagnetic"}, "notes_on_the_results": {"notes": ["The remaining notes are on the crystal's structure and ground state.", "The crystal lies 34 meV per atom above another structure of this formula, one built by analogy with a form of HoFeSi, in space group P4/nmm."]}, "run_times": {"this_property": ["Our DFT code, r²SCAN single point with Bader charges (12 atoms, 450 k-points, spin-polarised): 54 s on 16 vCPUs (AMD EPYC)."]}}